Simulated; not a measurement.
{"formula": "BaBiBS4", "space_group": "P2_1/m", "property": "refractive index and optical absorption", "method": {"name": "r²SCAN by independent particles, moved to HSE06's gap, without excitons, local fields, phonons or spin–orbit coupling", "program": "dft", "known_error": "In our tests on 54 crystals with direct gaps over 1.2 eV, it missed the refractive index measured below the gap by 3% on average, while Abbe numbers were about a quarter too high, and absorption near the edge was often only half the measured."}, "notes": ["Local fields, which are strong in a molecule or a molecular ion, would lower the index most along its bonds, and can halve the birefringence. If p, d or f levels of Bi form a band edge, spin–orbit coupling mixes them, which can brighten a weak or forbidden transition, though not one that parity forbids, and can shrink the spread between polarisations.", "The onsets share the error of HSE06's gap. In our tests on 56 compounds of Tl, Pb or Bi, HSE06 without spin–orbit coupling missed the measured gap by 0.5 eV on average, and was usually too wide.", "Coordinates of k are in the reciprocal axes of the conventional cell.", "The remaining notes are on the crystal's structure and ground state.", "Without spin–orbit coupling, the gap in r²SCAN of a compound of Pb, Bi or Po can be far wider than the real one, as it is in PbTe and Bi₂Te₃.", "With spin–orbit coupling a gap in r²SCAN is usually too narrow, so it needn't be nearer the real one than the gap without."], "caution": "Some of these results are doubtful; see the notes after them.", "structure": {"cell": {"a": 6.361, "b": 6.455, "c": 8.37, "beta": 108.53}, "sites": [["Ba", "2e", 0.2106, 0.25, 0.4291], ["Bi", "2e", 0.2635, 0.25, 0.9631], ["B", "2e", 0.7123, 0.25, 0.8102], ["S", "2e", 0.8904, 0.25, 0.0485], ["S", "2e", 0.8993, 0.25, 0.6635], ["S", "4f", 0.4798, 0.5119, 0.2347]], "relaxed_in": "r²SCAN", "starting_structure": "a calculated one from the Alexandria database"}, "values": {"refractive_index_at_long_wavelengths": 2.7, "electronic_permittivity": 7.27, "refractive_index_at_589_nm": 2.96, "refractive_index_at_589_nm_by_polarisation": {"nearly perpendicular to the ab plane": 2.88, "along b": 2.98, "at 8° from a": 3.01}, "birefringence_at_long_wavelengths": 0.062, "birefringence_at_589_nm": 0.127, "abbe_number": null, "onset_of_direct_absorption_at_1_per_μm_eV": 2.71, "onset_above_band_gap_eV": 0.19, "onset_of_direct_absorption_at_10_per_μm_eV": 3.01, "direct_absorption_at_589_nm_per_μm": 0, "efficiency_of_an_ideal_solar_cell_0.5_μm_thick_by_direct_absorption_percent": 8.1}, "ground_state": {"method": "r²SCAN", "program": "dft", "energy_above_hull_meV_per_atom": 45, "magnetic_order": "none"}, "notes_on_the_results": {"notes": ["Every transition is moved up by 0.44 eV, which makes the least direct gap 2.64 eV, as in HSE06. The band gap in HSE06 is 2.52 eV, and without phonons nothing is absorbed between the two.", "The transition across r²SCAN's least direct gap, at the zone-boundary point k = (0.5, 0, −0.5), is weak: its Kane energy 2|p|²/m is 0.50 eV, as a mean over polarisations. The first transition at that point whose mean Kane energy is 1 eV or more lies 1.19 eV higher.", "Some polarisation reaches 1 per μm at 2.67 eV, and at 3.05 eV all of them do, a spread of 0.38 eV. The first polarisation lies along b and the last nearly perpendicular to the ab plane, 90° apart.", "Up to 10 eV, the mean ε₂, smoothed by 0.1 eV, has a peak of 11 at 4.6 eV.", "The mean index rises by 0.2890 from 656 to 486 nm, for an Abbe number of 6.8, which doesn't count, since the crystal absorbs at or near those wavelengths.", "Sunlight (AM1.5G) offers 6.0 mA/cm² above the band gap of 2.52 eV, of which a film 500 nm thick on a mirror, with no reflection at its front, absorbs 4.0 by direct transitions. With only the radiative loss of a perfect absorber with that gap, a film's efficiency would be 8.1%.", "Spin–orbit coupling, which is left out, narrows the least direct gap by 0.44 eV, and may move the onsets by as much. A solar cell's efficiency could be far from this one.", "The remaining notes are on the crystal's structure and ground state.", "The crystal lies 45 meV per atom above another structure of this formula, a measured one (COD 4316058) in space group C2/m."]}, "run_times": {"this_property": ["HSE06 single point with band energies (14 atoms, 30 k-points, bands at 11 k-points): 19 s on 16 vCPUs (AMD EPYC).", "r²SCAN single point with independent-particle optics (14 atoms, 60 k-points, 123 bands, k·p interpolation between the k-points): 47 s on 4 vCPUs (AMD EPYC).", "r²SCAN single point with independent-particle optics (14 atoms, 60 k-points, 1 k-point for the optics, 34 empty bands): 16 s on 4 vCPUs (AMD EPYC).", "Together these used 9.3 vCPU-minutes."]}}